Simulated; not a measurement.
{"formula": "CsAu(NH3)", "space_group": "C2/c", "property": "band gap under pressure", "method": {"name": "r²SCAN, from cells of slightly less and more volume with the shape and atoms relaxed, at 0 K", "program": "dft", "known_error": "In our tests of r²SCAN on nine mostly stiff crystals without moments, the gap's dE/d ln V was on average 1.0 eV from the measured one and its dE/dP 7 meV per GPa, though a soft crystal's error per GPa can be many times that."}, "notes": ["The slopes leave out spin–orbit coupling, which can change them."], "caution": "Some of these results are doubtful; see the notes after them.", "values": {"gap_slope_with_pressure_meV_per_GPa": -8.6, "gap_slope_with_log_volume_eV": 0.12, "least_direct_gap_slope_with_log_volume_eV": -0.65, "hydrostatic_bulk_modulus_GPa": 14.3}, "structure": {"cell": {"a": 7.623, "b": 7.007, "c": 16.654, "beta": 103.5}, "sites": [["Cs", "8f", 0.0717, 0.1258, 0.3949], ["Au", "8f", 0.102, 0.3753, 0.951], ["N", "8f", 0.2222, 0.519, 0.2489], ["H", "8f", 0.1695, 0.4542, 0.7991], ["H", "8f", 0.2466, 0.376, 0.2493], ["H", "8f", 0.1207, 0.4554, 0.6975]], "relaxed_in": "r²SCAN", "starting_structure": "a measured one from the Crystallography Open Database"}, "ground_state": {"method": "r²SCAN", "program": "dft", "energy_above_hull_meV_per_atom": 12, "band_gap_eV": 1.09, "band_gap_with_spin_orbit_eV": 1.06, "magnetic_order": "none"}, "notes_on_the_results": {"notes": ["With 2% less and more volume (steps of 0.02 in ln V), and the shape and atoms relaxed, the pressure changes by +0.30 and −0.27 GPa, which is a bulk modulus of 14.3 GPa. Each 1% of volume changes a by 0.29%, b by 0.29% and c by 0.41%, and the angles too.", "The r²SCAN gap changes by −3 meV when squeezed and by +2 meV when stretched, so dE/d ln V is 0.12 eV and dE/dP is −8.6 meV per GPa.", "The least direct gap changes by +13 meV when squeezed and by −13 meV when stretched, so its dE/d ln V is −0.65 eV and its dE/dP is 45.4 meV per GPa.", "A slope of under 1 eV in the volume is within the method's error, so even its sign is unsure.", "The remaining notes are on the crystal's structure and ground state.", "At its size, the gap in r²SCAN is typically 20 to 40% too narrow, by our tests, and can be under half the real one."]}, "run_times": {"this_property": ["r²SCAN relaxation in a fixed cell, 7 runs (24 atoms, 98 k-points): from 11 s (1 step) to 20 s (5 steps) on 16 vCPUs (AMD EPYC), summing to 1.8 min.", "r²SCAN single point with band energies, 3 runs (24 atoms, 24 k-points): from 6 s to 9 s (both of those: bands at 35 k-points) on 16 vCPUs (AMD EPYC), summing to 23 s.", "Together these used 35 vCPU-minutes."]}}